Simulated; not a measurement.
{"step": "Zn(C2H5)2* → Zn(C2H5)* + C2H5*", "face": "W(110)", "about": "Part of a network of reactions for the thermal atomic layer deposition of W on itself. The slab was cut from the crystal at rev-vdW-DF2's lattice (a = 3.172 Å), and is 6.7 Å thick, with its lowest 50% of atoms held. In rev-vdW-DF2's tests of this slab with Cl, CO and an adatom, a finer k-mesh than the energies' moved an energy of adsorption by up to 0.04 eV (2.1%), a wider cell (where the site was the same) by 0.010 eV (0.5%), and more held layers by 0.02 eV (0.8%), where the percentages are of those energies' mean size.", "method": "Plane-wave PAW DFT in our DFT code. rev-vdW-DF2 made the structures and vibrations, from starts that learned potentials proposed, and r²SCAN+rVV10, optB88-vdW and RPBE are single points on those structures. optB88-vdW is close kin to rev-vdW-DF2, so their agreement shows little, and RPBE has no dispersion, so it binds large fragments too weakly. A star marks what is adsorbed. Each fragment is alone in its cell on a clean face, where a film that grows is crowded and rough. Energies are electronic, with no zero-point energy unless they say so. The slab is W64, with its lowest 32 atoms held, in a cell of 1.14 nm² by 25 Å, with a dipole correction. Its k-mesh is 3×3 for structures and 3×3 for energies, which are extrapolated from a Gaussian smearing of 0.2 eV. Each energy had a search for lower electronic states. rev-vdW-DF2's also tested for a magnet, and the other methods have spin only where it found one. Wavenumbers are with the slab held still, so by the reduced mass the stretch of a bond to one of its atoms is too low, by up to about half where that atom is much the lighter. Reactants and products are each at their lowest found, and apart, from runs that aren't among those timed here. For a metal complex that any cycle doses, a whole silane, H2, O2, O3 and N2O, that is only among the forms in which it lands from the gas. Free molecules and solids were relaxed in rev-vdW-DF2 too, in cells and meshes of their own, and each method has one cutoff for them and the slab. Atoms count as bonded within 1.22 times the sum of their covalent radii plus 0.1 Å, and hollows of different stacking aren't told apart.", "search": "The learned potential PET-MAD began 18 scans and 40 guesses with the bonds half made, and refined the lowest. Another learned potential climbed from 32 copies of the lowest tops. DFT tried 3 of the lowest paths, and a lower one may exist. Moves between sites and conformers are taken to be faster than the step. One calculator jumped between all these structures, which is the likely cause of any warning on its trajectory's energy.", "known_errors": ["Against 15 barriers of small molecules on Ru, Rh, Ir and NiAl, derived from measurements (three are those of functionals that match molecular beams, one of them RPBE), the mean absolute error was 0.41 eV (46% of the mean size) in rev-vdW-DF2, 0.50 (55%) in r²SCAN+rVV10, 0.35 (39%) in optB88-vdW and 0.16 (18%) in RPBE. On average rev-vdW-DF2 put the 7 from the gas 0.56 eV (77%) too low, the 5 splittings on the surface 0.29 eV (31%) too low and the 3 recombinations 0.28 eV (22%) too high. In rev-vdW-DF2, 29 differences between them of over 0.2 eV (0.87 on average) were 58% off, and 86% had the right sign. So rev-vdW-DF2 missed our pass mark (0.2 eV and 25%, with differences under 50% off and 85% right in sign). RPBE met it. Trends between faces are barely tested. No measured case had a halogen, a precursor or a large ligand, or was on Mo or a silicide.", "In all 26 whole reactions that were checked against tabulated enthalpies (of metal halides, carbonyls and RuO₄), all four methods put the way from the gaseous precursor to the film too far uphill, by a mean 1.6 to 1.9 eV a molecule (47% to 57% of the mean size). Their spread doesn't show this error, and how it's shared among the steps is unknown.", "A random 162 steps were searched again on PET-MAD alone, about three times as hard and from another seed. In rev-vdW-DF2 its top was over 0.1 eV lower (about 14% of a typical barrier) in 24, and that much higher in 11. Only 10 of the lower ones were converged saddles that lead to the products, and those were at most 0.5 eV lower.", "As a test of the program alone, VASP made r²SCAN+rVV10 single points on the same structures for 1099 steps of smaller fragments without spin. Its barriers differed from our DFT code's by a mean 0.004 eV (0.6% of their mean size), and by at most 0.03."], "outcome": "The top is a saddle that was converged on DFT's forces, with a negative curvature along its mode. DFT relaxations from its two sides gave the structures before and after it. Those could stop at 0.05 eV/Å, so either may be a shelf and no true minimum.", "top_above_the_reactants_eV": {"rev-vdW-DF2": 0.02, "r²SCAN+rVV10": 0.07, "optB88-vdW": 0.0, "RPBE": -0.01, "range": "0.08 eV, of values near zero (0.07 eV without RPBE)"}, "top_above_the_free_molecule_eV": {"rev-vdW-DF2": -1.8, "r²SCAN+rVV10": -2.16, "optB88-vdW": -1.8, "RPBE": -0.58, "range": "1.58 eV, 100% of their mean size (0.36 eV without RPBE)", "signs": "agree"}, "reaction_energy_eV": {"rev-vdW-DF2": -0.83, "r²SCAN+rVV10": -0.89, "optB88-vdW": -0.72, "RPBE": -0.86, "range": "0.17 eV, 21% of their mean size (0.17 eV without RPBE)", "signs": "agree"}, "rates": {"about": "By transition-state theory, at kT/h over the highest in free energy of the top and the two sides, with no tunnelling, diffusion or count of equivalent paths. Where two fragments meet, a constant is per site, and is to be multiplied by both coverages. The adsorbate's atoms vibrate harmonically on a rigid slab, with imaginary modes and those under 50 cm⁻¹ raised to that, which understates the entropy of what is loosely bound.", "°C": [200, 300, 400], "forward": {"rev-vdW-DF2_zero_point_change_to_the_top_eV": -0.01, "rev-vdW-DF2_prefactor_over_the_top_at_300_°C_per_s": "3.3e+12", "log10_rate_constant_per_s": {"rev-vdW-DF2": [12.4, 12.4, 12.5], "r²SCAN+rVV10": [11.8, 11.9, 12.0], "optB88-vdW": [12.6, 12.6, 12.6], "RPBE": [12.8, 12.7, 12.7], "range": [1.0, 0.8, 0.7], "range_without_RPBE": [0.8, 0.7, 0.6]}}, "backward": {"rev-vdW-DF2_zero_point_change_to_the_top_eV": 0.02, "rev-vdW-DF2_prefactor_over_the_top_at_300_°C_per_s": "3.6e+12", "log10_rate_constant_per_s": {"rev-vdW-DF2": [3.2, 4.9, 6.1], "r²SCAN+rVV10": [2.0, 3.8, 5.2], "optB88-vdW": [4.6, 6.0, 7.0], "RPBE": [3.2, 4.9, 6.0], "range": [2.6, 2.2, 1.8], "range_without_RPBE": [2.6, 2.2, 1.8]}}, "from_the_gas": {"about": "Of an ideal gas that is trapped at every collision, and then either leaves or takes this step, on 15 sites a nm².", "collisions_per_site_and_s_at_10_Pa": [7300.0, 6600.0, 6100.0], "log10_chance_per_collision": {"rev-vdW-DF2": [0.0, 0.0, 0.0], "r²SCAN+rVV10": [0.0, 0.0, 0.0], "optB88-vdW": [0.0, 0.0, 0.0], "RPBE": [0.0, -0.2, -0.5], "range": [0.0, 0.2, 0.5], "range_without_RPBE": [0.0, 0.0, 0.0]}}}, "in_rev-vdW-DF2": {"apart": {"Zn(C2H5)2*": "Zn to 4 W; C to 1 W", "Zn(C2H5)*": "Zn to 3 W", "C2H5*": "C to 3 W; H to 1 W (×3); C to 1 W"}, "along_the_path": {"before": {"eV_against_the_top_on_the_structures_mesh": -0.02, "parting_Zn1–C2_Å": 2.36, "bonded": "Zn to 3 W; C to 1 W; H to 1 W"}, "top": {"eV_against_the_top_on_the_structures_mesh": 0.0, "parting_Zn1–C2_Å": 2.71, "bonded": "Zn to 3 W; C to 1 W; H to 1 W"}, "after": {"eV_against_the_top_on_the_structures_mesh": -0.83, "parting_Zn1–C2_Å": 3.58, "bonded": "Zn to 3 W; C to 3 W; H to 1 W (×3); C to 1 W"}}, "at_the_top": {"bonds_to_the_slab_Å": {"Zn1–W(s)": [2.66, 2.79, 2.85], "C2–W(s)": [2.28], "H7–W(s)": [2.11]}, "own_bonds_Å": {"C2–C5": 1.53, "Zn1–C9": 1.98, "C9–C12": 1.53}, "bader_charge_e": -0.41, "bader_charges_e": {"Zn1": 0.33, "C2": -0.34, "C5": -0.02, "C9": -0.26, "C12": 0.04}, "work_function_eV": {"clean": 5.02, "with_it": 4.6}, "d_band_centre_of_the_bonded_atoms_when_clean_eV": 0.0, "largest_move_of_a_slab_atom_Å": 0.19, "wavenumbers_cm-1": "34i 42 51 66 75 82 108 137 152 220 222 232 343 388 487 537 611 850 891 924 927 971 985 1122 1147 1189 1205 1308 1348 1359 1373 1403 1441 1445 1498 2532 2771 2887 2908 2912 2934 2961 2971 2992 2994", "structure_Å": "Zn1 0.00 0.00 2.22; C2 2.24 1.51 2.34; H3 1.56 1.08 3.11; H4 2.15 2.60 2.51; C5 3.65 1.06 2.75; H6 3.94 1.46 3.74; H7 4.49 1.49 2.12; H8 3.76 -0.03 2.77; C9 -0.13 -0.86 4.01; H10 -0.32 -0.06 4.75; H11 -1.03 -1.49 3.97; C12 1.11 -1.68 4.37; H13 2.01 -1.06 4.44; H14 0.99 -2.18 5.35; H15 1.31 -2.47 3.62; W(s) 1.55 1.25 0.18; W(s) -0.31 -1.39 -0.02; W(s) -1.20 1.23 0.02; W(s) 4.30 1.24 0.04"}}, "doubts": ["Some of these results are doubtful; see the notes after them."], "notes_on_the_results": {"doubts": ["On PET-MAD the molecule broke as it landed in 45 of 112 tries, so it probably also has a faster way to split than this one."]}, "run_times": ["a search for a fragment's poses with the learned potential PET-MAD (79 atoms): 1,315 s on 16 vCPUs (AMD EPYC).", "a search for a step's saddles with the learned potential PET-MAD (79 atoms): 1,658 s on 16 vCPUs (Intel Xeon).", "rev-vdW-DF2 search for a saddle and its ends in our DFT code, with the learned potential PET-MAD choosing the steps, 2 runs (79 atoms): 815 to 1,669 s each on 16 vCPUs (AMD EPYC, Intel Xeon).", "rev-vdW-DF2 relaxation of a slab in our DFT code (64 atoms): 78 s on 16 vCPUs (Intel Xeon).", "rev-vdW-DF2 single point on a slab in our DFT code, with a search for lower electronic states, 3 runs (64 to 79 atoms): 122 to 1,090 s each on 16 vCPUs (AMD EPYC, Intel Xeon).", "r²SCAN+rVV10 single point on a slab in our DFT code, with a search for lower electronic states, 2 runs (64 to 79 atoms): 151 to 244 s each on 16 vCPUs (AMD EPYC).", "optB88-vdW single point on a slab in our DFT code, with a search for lower electronic states, 2 runs (64 to 79 atoms): 45 to 97 s each on 16 vCPUs (AMD EPYC).", "RPBE single point on a slab in our DFT code, with a search for lower electronic states, 2 runs (64 to 79 atoms): 29 to 55 s each on 16 vCPUs (AMD EPYC).", "searches for saddles and their ends with a learned potential, and not DFT (79 atoms): 22 s on one shared H100.", "rev-vdW-DF2 force constants of an adsorbate by finite differences in our DFT code, 3 runs (79 atoms): 976 to 1,227 s each on 16 vCPUs (AMD EPYC, Intel Xeon)."]}